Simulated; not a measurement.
{"material": "amorphous Al₅₆Ti₂₉Sc₁₅ oxide", "nominal_atomic_percent": {"Al": 21.17, "O": 62.19, "Sc": 5.67, "Ti": 10.96}, "how_its_cells_were_made": "The learned potential PET-MAD-S 1.6 cooled 6 melts of about 100 atoms (starting temperature 3200 to 4000 K) at 70 to 87 K/ps, with its pressure corrected to DFT's, to 45% of their starting temperature, and then to 300 K in a few ps. VASP, in r²SCAN+rVV10 without spin, then relaxed each glass's atoms and volume at 0 K. Springs kept the hot anions from pairing. So fast a quench leaves more disorder than a real glass has, and the composition may really crystallise or unmix.", "cell": "Number 6 of 6. One cell's values scatter about the glass's.", "atoms_in_the_cell": {"Al": 22, "O": 64, "Sc": 6, "Ti": 11}, "structure": {"method": "A learned potential's quench, last relaxed in r²SCAN+rVV10 by our DFT code.", "cubic_cell_side_angstrom": 10.434, "positions_angstrom": {"Al": [[4.89, 2.92, 6.51], [2.75, 2.39, 8.27], [7.17, 9.52, 0.28], [4.66, 5.54, 1.34], [8.01, 7.21, 9.3], [0.57, 1.95, 2.14], [2.16, 5.54, 2.88], [1.47, 4.13, 9.99], [6.62, 5.22, 7.52], [3.41, 5.37, 7.43], [2.94, 7.54, 9.75], [8.28, 3.93, 5.94], [6.2, 2.39, 3.92], [9.67, 8.65, 6.49], [7.26, 7.29, 5.72], [7.86, 2.04, 0.9], [8.64, 3.63, 3.01], [0.07, 1.83, 9.9], [3.62, 3.1, 3.0], [6.98, 8.71, 3.41], [2.86, 0.24, 9.88], [1.8, 6.92, 5.67]], "O": [[7.34, 2.19, 2.59], [3.82, 8.84, 3.13], [1.66, 5.36, 1.2], [5.89, 7.39, 4.53], [3.09, 0.09, 4.95], [5.09, 9.39, 6.89], [10.04, 2.58, 3.5], [2.66, 0.56, 7.92], [10.25, 7.9, 2.18], [3.32, 10.28, 1.21], [2.3, 1.93, 2.7], [10.35, 7.07, 5.89], [6.1, 9.83, 4.48], [9.97, 4.01, 6.26], [3.82, 9.11, 9.57], [8.22, 7.58, 4.13], [6.23, 8.84, 1.71], [3.88, 5.91, 2.9], [5.29, 5.16, 10.09], [1.04, 0.26, 10.07], [7.28, 3.46, 7.31], [6.64, 8.36, 9.46], [2.27, 4.09, 3.88], [7.57, 5.54, 8.94], [9.36, 7.6, 8.23], [8.91, 9.2, 0.14], [0.6, 0.22, 2.84], [3.59, 6.58, 5.61], [6.35, 5.51, 1.93], [3.08, 4.28, 8.97], [4.1, 3.78, 1.4], [3.71, 6.89, 8.33], [5.86, 1.75, 5.61], [9.53, 1.22, 1.11], [0.84, 2.92, 0.7], [4.7, 1.48, 3.09], [3.08, 2.97, 6.58], [1.71, 5.44, 6.79], [7.07, 0.51, 7.81], [6.14, 7.0, 7.25], [7.89, 5.68, 6.24], [8.44, 6.57, 0.47], [8.85, 2.13, 9.3], [5.1, 2.54, 8.28], [0.87, 1.43, 5.65], [5.02, 4.73, 6.77], [4.88, 3.62, 4.21], [1.06, 2.75, 8.69], [8.56, 3.85, 1.21], [2.28, 8.54, 6.26], [3.9, 7.12, 0.73], [8.39, 1.01, 5.36], [0.27, 5.29, 9.39], [1.43, 6.72, 3.94], [9.58, 5.3, 3.19], [1.26, 7.78, 10.03], [10.33, 9.47, 5.0], [6.59, 3.13, 10.33], [8.34, 9.85, 2.86], [7.53, 3.71, 4.42], [6.88, 0.75, 0.07], [3.37, 1.93, 9.95], [0.21, 9.79, 7.45], [7.91, 8.84, 6.32]], "Sc": [[1.32, 3.43, 5.54], [4.93, 5.61, 4.52], [0.03, 6.41, 0.66], [10.15, 5.64, 7.5], [0.03, 9.14, 9.27], [4.21, 8.67, 5.17]], "Ti": [[7.14, 2.03, 8.68], [4.71, 3.36, 10.02], [5.18, 8.25, 8.2], [9.98, 0.73, 4.53], [9.92, 6.93, 3.77], [1.81, 10.33, 6.43], [9.74, 9.73, 1.85], [4.35, 8.78, 1.44], [3.27, 0.42, 3.13], [7.28, 5.01, 0.47], [6.9, 0.13, 6.0]]}}, "density": {"method": "The volume that VASP's r²SCAN+rVV10 gave after the learned potential's quench.", "known_error": "It was 4% from the measured density (root mean square) in 45 oxide glasses and dense films.", "g_per_cm3": 3.53}, "thermal_conductivity": {"method": "Calculated by the harmonic theory of Allen and Feldman, in r²SCAN+rVV10 without spin, by our plane-wave PAW DFT code. That relaxed the cell's atoms again at its volume, to 0.003 eV/Å, and found its force constants by perturbation theory, at 500 eV and Γ. They were interpolated to 4×4×4 wavevectors, with the long-ranged forces of the Born charges. A mode's diffusivity sums its couplings to the others by the heat flux, and we gave that sum's delta function a Gaussian's standard deviation of 1.4 meV, which is four spacings of the lower half of the modes. The modes have Bose–Einstein statistics, and the structure is frozen at every temperature. Anharmonicity, the long free paths of sound waves, any electrons' heat and a film's interfaces are left out.", "known_error": "It usually reads low, and it failed its check on films. For about 55 bulk oxide glasses at room temperature, it gave a median 0.8 of the measured value, and 0.65 to 1.1 for eight in ten. About a quarter of those were measured as diffusivities, which we multiplied by our own heat capacities. For 19 oxide and nitride films the median was 0.8 too, but that range was 0.5 to 1.6, and it predicted the changes between one laboratory's films no better than assuming none. In–Zn and In–Ga–Zn oxides read 0.45 to 0.75, and no oxide of Hf or Zr could be checked. Other temperatures are nearly unchecked, and the cold values can be much lower still, as Si₃N₄'s was at 100 K.", "at_300_k_w_per_m_k": 1.31, "along_x_y_and_z_at_300_k_w_per_m_k": [1.32, 1.31, 1.3], "by_temperature_w_per_m_k": {"100 K": 0.544, "150 K": 0.828, "200 K": 1.04, "250 K": 1.2, "300 K": 1.31, "400 K": 1.45, "500 K": 1.54, "600 K": 1.59}}, "dielectric_response": {"method": "Perturbation theory in r²SCAN+rVV10 by our DFT code, on a shifted 2×2×2 mesh, with the ions' part from the harmonic modes at Γ. One soft mode can dominate that part in a cell.", "known_error": "These weren't themselves checked against measurements. In 356 oxide cells both constants were a median 2% above those of a method in VASP, whose static constant erred by about 25% against measured oxides. That one was 1.6 to 1.8 times too high for five of nine films with much La or Zr, and only 0.4 to 0.6 of the four highest measured constants, those of Nb₂O₅, SrTa₂O₆, LaLuO₃ and a bismuth borate.", "electronic_dielectric_constant": 3.78, "static_dielectric_constant": 15.9, "mean_born_charges_e": {"Al": 3.03, "O": -2.15, "Sc": 3.76, "Ti": 4.41}}, "run_times": ["r²SCAN+rVV10 relaxation, perturbation theory with a field and Allen–Feldman sums in our DFT code (103 atoms): 419 s on 16 vCPUs (AMD EPYC)."]}